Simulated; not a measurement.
{"material": "amorphous SiO₂/largely crystalline HfO₂ with an oxide layer of 75% Li and 25% Sr", "family": "dipole layers between amorphous silica and largely crystalline hafnia", "design": {"dopant": "Sr", "codopant": "Li", "share": 75}, "added_cations_1e14_per_cm2": {"Li": 5.44, "Sr": 1.81}, "method": "Learned potentials made this structure. NEP89 quenched the two films, and PET-MAD relaxed them, and then, with every mass set to 25 u, melted the middle of the stack at 5000 K, held it at 3200 K for 4.5 ps, cooled it to 1400 K in 9 ps and then to 100 K, and relaxed it. r²SCAN at 500 eV (PAW, Γ point, dipole correction) then relaxed it for up to 12 steps, towards 0.12 eV/Å. Atoms tagged 0 stayed where the potentials put them, and those tagged 2 moved as one body. The undoped stacks' and crystalline oxides' values were calculated beforehand in the DFT code, with the same PAW files. A threshold shift is the vacuum step of a blank, which is the same stack with a layer of HfO₂, less this stack's.", "check_against_measurements": "This method missed its check: for six elements, differences between mean shifts were 0.32 V off, where 0.25 was allowed and predicting no change gives 0.44. That supports a large change's direction, and not its size. The other quantities are unchecked. No measured shift was compared for Li. Measured with Sr alone, in other stacks: the most negative of five caps of unknown dose (Kirsch et al., Applied Physics Letters, 2008), whose shifts were 0.25 to 0.6 V in size (Sivasubramani et al., VLSI Symposium 2007).", "limits": "There is no silicon channel, gate metal or fixed charge, and the layer was put at the interface by hand. The potentials have no explicit long-range electrostatics. PET-MAD's energies favour large dipoles more than r²SCAN's do, so it probably exaggerates differences between layers. The slab's free faces can set its gap. The melt's height is fixed by an assumed volume for each oxide, which the added thickness mostly repeats.", "note": "This is one small glass. Its step scatters from glass to glass by 0.6 to 1.2 V, depending on the layer, so only the mean of many is a prediction. A state's shares are as the DFT code divides it among the atoms, and another division would give other shares.", "zero_of_the_shifts": "The blank only adds HfO₂ to HfO₂, which should shift nothing, yet its vacuum step lies 0.26 ± 0.05 V from that of the stack with no layer, for an unknown cause. So the zero of these shifts is unsure by about that much, and those from the blank were mostly more negative than the measured ones.", "threshold_shift_of_all_cells_V": {"mean": -1.035, "standard_error": 0.076, "cells": 128, "mean_from_the_stack_with_no_layer": -0.77}, "r2SCAN": {"vacuum_step_hafnia_less_silica_eV": -0.837, "slab_gap_eV": 4.061, "highest_filled_state_shares": {"Si": 0.05, "O": 0.94, "Hf": 0.0, "Li": 0.01, "Sr": 0.0}, "lowest_empty_state_shares": {"Si": 0.01, "O": 0.43, "Hf": 0.55, "Li": 0.01, "Sr": 0.01}, "threshold_shift_V": -1.305, "largest_force_left_eV_per_angstrom": 0.08, "dopants": {"Li": {"effective_coordination_number": 2.87, "oxygen_bond_angstrom": 1.932, "share_of_its_oxygens_on_Si": 0.62, "share_of_its_oxygens_on_Hf": 0.38}, "Sr": {"effective_coordination_number": 5.36, "oxygen_bond_angstrom": 2.573, "share_of_its_oxygens_on_Si": 0.73, "share_of_its_oxygens_on_Hf": 0.45}}, "Si_O_Si_bridges": 43, "oxygens_on_one_Si": 10, "O_O_bonds": 0}, "structure_from_the_learned_potentials": {"cell_angstrom": [10.5, 10.5, 28.0], "elements": "Si Si O O O Si O Si Si O O Si O O Si O O O O O O Si O O Si Si Si Si O O O Si O O O O Si O Si O O O O O Si O O O Si O O Si O Si O O Si O O O Si O Si O O O O O Si O Si O Hf O Hf O O O O O O O O O Hf Hf Hf Hf O O O O O O O Hf Hf Hf O O O O O Hf Hf O O O O Hf O Hf O O O Hf O Hf Hf O Hf O O Hf O O O O Hf Hf Hf O Hf O O O O O Hf O Hf O O O O Li O O Sr Li Li Li Sr Li Li O O", "tags": "1101001110111000010010110100001001100010000000110111110001011111001110111111111111212121212221121122212222212222121221221212122121211121211112221111111111111", "positions_angstrom": [[5.818, 5.122, 14.045], [5.756, 7.538, 9.599], [6.332, 1.3, 5.28], [3.73, 3.765, 11.15], [5.314, 8.679, 8.487], [4.929, 1.329, 6.133], [4.78, 1.528, 12.072], [7.878, 3.475, 10.648], [2.125, 9.266, 13.737], [9.841, 3.925, 7.007], [6.238, 3.52, 10.725], [9.467, 9.405, 13.107], [1.213, 3.75, 11.802], [1.359, 10.039, 5.526], [8.41, 9.022, 7.474], [3.289, 8.158, 5.706], [5.456, 6.79, 6.503], [8.069, 1.996, 11.469], [3.045, 9.826, 7.719], [9.927, 9.384, 7.045], [4.495, 6.621, 10.098], [8.284, 3.799, 7.468], [2.356, 1.364, 11.141], [0.615, 9.415, 13.146], [10.483, 0.13, 6.171], [2.928, 6.187, 13.921], [7.74, 1.018, 6.054], [6.879, 6.454, 7.197], [4.402, 2.863, 6.213], [0.426, 1.409, 7.042], [2.441, 7.714, 14.071], [3.821, 6.833, 6.486], [3.861, 0.31, 5.443], [8.898, 4.367, 11.42], [5.348, 3.777, 13.201], [8.003, 7.577, 6.869], [0.567, 2.962, 7.433], [3.082, 6.84, 7.964], [2.433, 4.695, 11.348], [7.867, 2.301, 7.04], [8.279, 9.181, 9.066], [9.19, 0.723, 5.3], [6.716, 6.516, 8.817], [3.444, 5.372, 5.859], [4.472, 10.071, 8.492], [1.948, 3.514, 6.858], [8.756, 8.304, 14.007], [4.208, 10.381, 10.073], [2.856, 9.693, 6.089], [0.035, 1.422, 11.787], [8.864, 0.417, 13.56], [3.455, 5.81, 9.113], [6.626, 8.177, 10.833], [9.178, 1.774, 12.648], [8.104, 3.951, 9.06], [0.556, 2.949, 9.051], [3.469, 4.04, 6.809], [2.408, 10.052, 15.094], [7.447, 10.14, 6.836], [7.59, 8.155, 17.02], [5.083, 3.139, 11.749], [3.276, 9.862, 12.608], [1.41, 2.17, 12.209], [2.167, 5.05, 14.77], [3.98, 4.497, 8.314], [5.157, 0.792, 7.667], [2.659, 5.886, 12.361], [8.892, 9.426, 11.576], [3.664, 0.476, 11.462], [7.414, 4.981, 6.772], [8.349, 8.349, 10.479], [9.063, 6.984, 10.602], [7.472, 6.904, 18.567], [2.341, 2.822, 19.05], [7.692, 1.412, 18.582], [5.945, 10.05, 15.111], [9.424, 0.259, 18.963], [5.899, 4.513, 15.494], [7.886, 0.128, 16.927], [1.913, 2.202, 13.731], [5.548, 5.661, 18.481], [9.436, 2.802, 18.976], [2.392, 9.784, 22.712], [5.882, 8.156, 19.031], [2.39, 3.099, 21.186], [0.648, 3.672, 14.846], [5.889, 8.348, 21.192], [9.432, 9.401, 17.486], [4.14, 6.945, 20.706], [5.929, 2.838, 19.094], [9.391, 9.78, 22.717], [7.639, 9.467, 20.899], [2.389, 1.723, 22.659], [9.324, 7.997, 19.017], [0.602, 2.972, 16.736], [4.142, 0.434, 22.284], [2.339, 9.557, 17.151], [9.291, 4.106, 17.282], [2.39, 6.974, 22.662], [0.64, 9.467, 20.896], [0.643, 6.946, 20.705], [9.642, 2.847, 13.75], [0.64, 4.217, 20.894], [5.89, 3.1, 21.186], [7.641, 0.433, 22.285], [2.388, 4.532, 22.713], [7.638, 6.947, 20.706], [10.045, 5.401, 18.507], [4.139, 1.696, 20.702], [7.64, 5.683, 22.285], [0.642, 1.695, 20.701], [9.39, 3.099, 21.186], [7.701, 5.334, 17.378], [5.891, 4.528, 22.715], [4.072, 0.264, 16.966], [4.14, 5.683, 22.287], [7.641, 1.695, 20.702], [5.872, 9.535, 17.044], [0.641, 5.683, 22.284], [9.39, 6.97, 22.659], [0.675, 1.566, 18.537], [4.14, 4.218, 20.898], [2.353, 0.361, 18.716], [9.39, 8.349, 21.19], [2.408, 8.24, 19.057], [4.143, 9.47, 20.895], [9.39, 1.719, 22.655], [9.791, 4.943, 15.482], [2.391, 8.35, 21.189], [4.104, 1.574, 18.563], [0.641, 0.434, 22.282], [4.146, 8.224, 16.98], [4.06, 6.996, 18.566], [4.566, 6.23, 14.057], [5.89, 9.777, 22.72], [5.923, 0.375, 18.602], [9.391, 4.53, 22.713], [4.235, 2.958, 17.065], [5.995, 4.029, 17.387], [7.637, 2.788, 17.067], [0.825, 6.844, 18.575], [5.891, 1.718, 22.654], [7.641, 4.218, 20.896], [5.887, 6.969, 22.661], [0.516, 0.165, 17.002], [8.43, 5.962, 11.998], [7.08, 5.954, 13.531], [2.495, 5.808, 18.104], [4.148, 1.44, 14.893], [8.674, 6.434, 14.775], [7.66, 0.388, 15.1], [2.583, 4.013, 17.627], [6.272, 8.286, 13.472], [10.276, 4.506, 10.028], [0.494, 1.337, 9.813], [2.12, 5.406, 9.936], [0.644, 8.141, 17.047]]}, "structure_after_r2SCAN": {"cell_angstrom": [10.5, 10.5, 28.0], "elements": "Si Si O O O Si O Si Si O O Si O O Si O O O O O O Si O O Si Si Si Si O O O Si O O O O Si O Si O O O O O Si O O O Si O O Si O Si O O Si O O O Si O Si O O O O O Si O Si O Hf O Hf O O O O O O O O O Hf Hf Hf Hf O O O O O O O Hf Hf Hf O O O O O Hf Hf O O O O Hf O Hf O O O Hf O Hf Hf O Hf O O Hf O O O O Hf Hf Hf O Hf O O O O O Hf O Hf O O O O Li O O Sr Li Li Li Sr Li Li O O", "tags": "1101001110111000010010110100001001100010000000110111110001011111001110111111111111212121212221121122212222212222121221221212122121211121211112221111111111111", "positions_angstrom": [[5.696, 5.447, 13.928], [5.769, 7.548, 9.608], [6.332, 1.3, 5.28], [3.668, 4.146, 11.461], [5.314, 8.679, 8.487], [4.929, 1.329, 6.133], [4.713, 1.766, 12.014], [7.786, 3.612, 10.656], [2.107, 9.546, 13.724], [9.841, 3.925, 7.007], [6.141, 3.739, 10.714], [9.436, 9.614, 13.094], [1.092, 3.943, 11.707], [1.359, 10.039, 5.526], [8.41, 9.022, 7.474], [3.289, 8.158, 5.706], [5.456, 6.79, 6.503], [7.966, 2.154, 11.494], [3.045, 9.826, 7.719], [9.927, 9.384, 7.045], [4.505, 6.63, 10.096], [8.284, 3.799, 7.468], [2.315, 1.575, 11.077], [0.586, 9.65, 13.141], [10.483, 0.13, 6.171], [2.808, 6.484, 13.742], [7.74, 1.018, 6.054], [6.879, 6.454, 7.197], [4.402, 2.863, 6.213], [0.426, 1.409, 7.042], [2.46, 8.012, 14.104], [3.821, 6.833, 6.486], [3.861, 0.31, 5.443], [8.821, 4.5, 11.413], [5.489, 3.914, 13.283], [8.003, 7.577, 6.869], [0.567, 2.962, 7.433], [3.082, 6.84, 7.964], [2.282, 4.97, 11.371], [7.867, 2.301, 7.04], [8.279, 9.181, 9.066], [9.19, 0.723, 5.3], [6.716, 6.516, 8.817], [3.444, 5.372, 5.859], [4.472, 10.071, 8.492], [1.948, 3.514, 6.858], [8.716, 8.536, 14.002], [4.187, 10.488, 10.056], [2.856, 9.693, 6.089], [-0.022, 1.627, 11.764], [8.838, 0.624, 13.534], [3.473, 5.82, 9.106], [6.623, 8.231, 10.826], [9.13, 1.991, 12.638], [8.104, 3.951, 9.06], [0.556, 2.949, 9.051], [3.469, 4.04, 6.809], [2.416, 10.4, 15.031], [7.447, 10.14, 6.836], [7.676, 8.692, 16.933], [5.043, 3.385, 11.817], [3.228, 10.09, 12.555], [1.36, 2.388, 12.144], [2.19, 5.306, 14.655], [3.98, 4.497, 8.314], [5.157, 0.792, 7.667], [2.164, 6.277, 12.266], [8.841, 9.597, 11.565], [3.624, 0.68, 11.401], [7.414, 4.981, 6.772], [8.34, 8.442, 10.523], [9.106, 7.115, 10.714], [7.602, 7.395, 18.416], [2.367, 3.404, 18.934], [7.691, 2.006, 18.475], [5.934, 10.431, 15.049], [9.443, 0.902, 18.844], [5.475, 5.22, 15.469], [7.872, 0.69, 16.847], [1.878, 2.487, 13.654], [5.627, 6.186, 18.428], [9.445, 3.452, 18.862], [2.421, 10.385, 22.597], [5.946, 8.688, 18.897], [2.419, 3.701, 21.071], [0.607, 3.988, 14.757], [5.918, 8.95, 21.077], [9.455, 9.998, 17.4], [4.169, 7.546, 20.591], [5.959, 3.415, 18.976], [9.42, 10.381, 22.602], [7.668, 10.068, 20.784], [2.418, 2.325, 22.544], [9.365, 8.667, 18.947], [0.58, 3.483, 16.681], [4.171, 1.035, 22.169], [2.354, 10.056, 17.121], [9.251, 4.689, 17.158], [2.419, 7.575, 22.546], [0.669, 10.068, 20.781], [0.672, 7.547, 20.59], [9.591, 3.057, 13.75], [0.669, 4.818, 20.778], [5.919, 3.702, 21.071], [7.67, 1.034, 22.17], [2.417, 5.133, 22.598], [7.667, 7.548, 20.591], [9.732, 6.19, 18.365], [4.168, 2.297, 20.587], [7.67, 6.285, 22.17], [0.672, 2.296, 20.586], [9.419, 3.7, 21.071], [7.641, 5.919, 17.016], [5.92, 5.129, 22.6], [4.093, 0.727, 16.921], [4.169, 6.285, 22.172], [7.67, 2.296, 20.587], [5.893, 10.022, 17.031], [0.67, 6.284, 22.169], [9.42, 7.572, 22.544], [0.701, 2.145, 18.44], [4.17, 4.819, 20.783], [2.362, 0.922, 18.65], [9.419, 8.95, 21.075], [2.429, 8.78, 18.934], [4.172, 10.071, 20.78], [9.419, 2.32, 22.54], [9.808, 5.346, 15.306], [2.42, 8.951, 21.074], [4.117, 2.104, 18.473], [0.67, 1.035, 22.167], [4.186, 8.691, 16.898], [4.1, 7.483, 18.475], [4.434, 6.443, 13.5], [5.919, 10.379, 22.605], [5.948, 0.933, 18.536], [9.42, 5.131, 22.598], [4.259, 3.42, 16.954], [5.975, 4.591, 17.26], [7.634, 3.379, 16.93], [0.812, 7.392, 18.484], [5.92, 2.319, 22.538], [7.67, 4.819, 20.781], [5.916, 7.57, 22.546], [0.57, 0.711, 16.918], [8.459, 6.091, 12.104], [7.021, 6.229, 13.51], [2.464, 6.33, 18.04], [4.139, 1.793, 14.811], [8.523, 6.768, 14.842], [7.613, 0.771, 15.018], [2.625, 4.536, 17.451], [6.251, 8.6, 13.458], [10.252, 4.437, 10.057], [0.483, 1.354, 9.836], [2.1, 5.469, 9.863], [0.649, 8.671, 16.968]]}, "run_times": ["melt and quench of 2 cells with the learned potential PET-MAD, 64 runs (157 atoms): 3,216 to 5,076 s each on 4 vCPUs (AMD EPYC).", "r²SCAN relaxation, 128 runs (157 atoms): 80 to 782 s each on 16 vCPUs (AMD EPYC, Intel Xeon).", "HSE06 single point, 4 runs (157 atoms): 375 to 654 s each on 16 vCPUs (AMD EPYC)."]}